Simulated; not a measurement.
{"formula": "NaI", "space_group": "Fm-3m", "property": "the elastic constants, and the bulk, shear and Young's moduli", "method": {"name": "small strains, starting from the crystal as relaxed in SCAN", "program": "VASP 6.6.1", "run_in": "SCAN", "as_run": ["VASP left the PAW compensation charge out of the functional (LNOAUGXC), except in each run's rough start in PBEsol.", "The strained cells have a finer grid for the orbitals than the relaxation had (PREC = Accurate).", "VASP strained the relaxed crystal, in SCAN."], "in_general": "The cell is strained slightly along each independent direction, its atoms are relaxed, and the elastic constants are read from the stresses, in the ground state's own method and magnetic order. The moduli are Hill's means for a dense polycrystal at 0 K. They say how a perfect crystal gives at first, and nothing of when it yields or breaks. Our DFT code, VASP or ABINIT gives the forces and stresses, and our own scripts fit the constants to them. Outside our DFT code they also relax the atoms, and they correct VASP's stress for its cutoff."}, "notes": ["VASP strained the relaxed crystal, in SCAN."], "values": {"bulk_modulus_in_GPa": 18, "shear_modulus_in_GPa": 10, "Young's_modulus_in_GPa": 25}, "structure": {"cell": {"a": 6.434}, "sites": [["Na", "4a", 0, 0, 0], ["I", "4b", 0.5, 0.5, 0.5]], "relaxed_in": "SCAN", "starting_structure": "a measured one from the Crystallography Open Database"}, "notes_on_the_results": {"notes": ["Elastic constants in GPa (atoms relaxed under strains of about 1%): C₁₁ = 36.3, C₁₂ = 8.2, C₄₄ = 8.1.", "A polycrystal, by Hill's mean: bulk modulus 17.6 GPa, shear modulus 10.1 GPa, Young's modulus 25.5 GPa, Poisson's ratio 0.26.", "VASP left the PAW compensation charge out of the functional (LNOAUGXC), except in each run's rough start in PBEsol. The crystal was first relaxed again with that setting, which made its volume 0.7% larger. This calculation doesn't test the error that LNOAUGXC itself brings.", "The strained cells have a finer grid for the orbitals than the relaxation had (PREC = Accurate).", "Each strained cell's stress is from a further run on its relaxed atoms, which was restarted until that stress changed by under 0.004 GPa."]}, "run_times": {"this_calculation": ["VASP, SCAN single point for the elastic constants, 4 runs (2 atoms): from 34 s (4×4×4 k-mesh, light settings) to 3.9 min (7×7×7 k-mesh, restarted until its stress was steady) on 4 vCPUs, summing to 10 min.", "The learned potential PET-OMat, finite-difference Hessian to precondition DFT's relaxation for the elastic constants, 3 runs (2 atoms): 2 to 9 s each on 4 vCPUs (AMD EPYC), summing to 13 s.", "VASP, SCAN relaxation for the elastic constants (2 atoms, 4×4×4 k-mesh, 3 steps): 4.4 min on 4 vCPUs (AMD EPYC).", "VASP, SCAN relaxation in a fixed cell for the elastic constants, 2 runs (2 atoms, 7×7×7 k-mesh, 1 step): 2.6 to 3.5 min each on 4 vCPUs (Intel Xeon).", "Together these used 84 vCPU-minutes."]}}